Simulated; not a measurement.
{"formula": "CaP2N4", "space_group": "Cc", "property": "electronic permittivity and Born charges", "method": {"name": "HSE06 perturbation theory, with the ions held, on the structure from r²SCAN", "program": "dft", "known_error": "In our tests of HSE06 on 19 crystals without moments, the electronic permittivity was typically 2% from the measured one, and at worst 35% too low."}, "notes": ["The indices and the reflectance, at normal incidence, hold well below the gap and above the vibrations, and the polarisability is by Clausius and Mossotti's relation. A single permittivity is a mean over directions, and the single index and the reflectance follow from the mean electronic permittivity. The principal indices are listed lowest first, and the birefringence is their spread.", "Tensors have x along a and y in the plane of a and b, and a Born tensor is that of the atom at its site's listed position, with a row for each direction of the field. An element's sites are numbered in the structure's order.", "The structure's stability wasn't tested in HSE06.", "The remaining notes are on the crystal's structure and ground state.", "The gap in r²SCAN is typically 20 to 30% too narrow, by our tests."], "caution": "Some of these results are doubtful; see the notes after them.", "values": {"electronic_permittivity": 4.01, "refractive_index": 2.0, "principal_refractive_indices": [1.986, 2.008, 2.014], "birefringence": 0.028, "reflectance_below_the_gap": 0.112, "electronic_polarisability_Å3_per_formula_unit": 9.75, "electronic_permittivity_tensor": [[4.04, 0, 0.01], [0, 3.95, 0], [0.01, 0, 4.05]], "born_charges_e": [{"site": "Ca", "mean": 2.54, "tensor": [[2.71, -0.01, 0.06], [-0.07, 2.32, 0.01], [0.02, 0.16, 2.58]]}, {"site": "P1", "mean": 3.5, "tensor": [[3.14, 0.52, -1.0], [0.2, 3.65, -0.26], [-0.84, -0.38, 3.7]]}, {"site": "P2", "mean": 3.99, "tensor": [[3.98, 0.12, 0.87], [-0.52, 4.04, 0.37], [0.79, -0.03, 3.97]]}, {"site": "N1", "mean": -2.73, "tensor": [[-2.71, 0.75, -1.02], [0.87, -2.45, 1.22], [-1.08, 1.1, -3.03]]}, {"site": "N2", "mean": -2.38, "tensor": [[-2.55, -0.08, 0.66], [-0.15, -1.64, 0.42], [0.63, 0.41, -2.94]]}, {"site": "N3", "mean": -2.48, "tensor": [[-2.3, -0.07, 0.11], [0.14, -3.01, 0.63], [-0.03, 0.77, -2.12]]}, {"site": "N4", "mean": -2.45, "tensor": [[-2.27, 0.47, 0.33], [0.83, -2.91, -0.11], [0.51, -0.15, -2.16]]}]}, "structure": {"cell": {"a": 6.896, "b": 11.502, "c": 5.325, "beta": 129.46}, "sites": [["Ca", "4a", 0, 0.1299, 0], ["P", "4a", 0.0099, 0.4793, 0.1313], ["P", "4a", 0.3095, 0.1853, 0.7864], ["N", "4a", 0.0294, 0.2367, 0.591], ["N", "4a", 0.1848, 0.492, 0.0233], ["N", "4a", 0.2685, 0.0626, 0.9044], ["N", "4a", 0.3978, 0.1561, 0.5649]], "relaxed_in": "r²SCAN", "starting_structure": "a guess, made by putting other elements into another crystal's structure, and relaxing or resizing it with learned potentials"}, "ground_state": {"method": "r²SCAN", "program": "dft", "energy_above_hull_meV_per_atom": 77, "magnetic_order": "none"}, "notes_on_the_results": {"notes": ["Those differ slightly, which adds to the error of any difference between the runs, and can by itself fail a check.", "The field's first k-mesh was too coarse, so HSE06's response is from a finer one.", "The remaining notes are on the crystal's structure and ground state.", "The crystal lies 77 meV per atom above another structure of this formula, one from our own calculations in space group Ama2."]}, "run_times": {"this_property": ["HSE06 single point (14 atoms, 16 k-points): 8 s on 16 vCPUs (AMD EPYC).", "HSE06 DFPT permittivity and Born charges with their ground state (14 atoms, 16 k-points): 3.3 min on 16 vCPUs (AMD EPYC).", "HSE06 DFPT permittivity and Born charges with their ground state (14 atoms, 60 k-points, further k-points of its own for the field's response): 67 s on 16 vCPUs (AMD EPYC).", "Together these used 73 vCPU-minutes."]}}